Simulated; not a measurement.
{"formula": "ScCu6Zn6", "space_group": "Immm", "property": "relaxed structure and formation energy", "method": {"name": "r²SCAN", "program": "dft", "known_error": "On alloys and other crystals with few anions or none in our tests, it missed measured formation enthalpies by 0.05 eV per atom and volumes by 1.5% on average. Its competing phases and elements may have used any of our builds. Put on one zero, their energies agreed within 0.13 meV per atom in nine of ten, but about one magnetic run in fifty ended in another state."}, "notes": ["A learned potential took the relaxation's first steps, and DFT finished it. No distortion of lower symmetry was looked for, except any that an order of spins or orbitals brings, so the crystal may be unstable against one.", "The hull is built from a list of measured and predicted phases of these elements, in the same method. Most of those were relaxed by a learned potential and then loosely by DFT, which in a few left the potential's cell as it was.", "In our tests the cohesive energies of 22 transition metals missed by 0.4 eV per atom on average, and a compound carries its elements' errors in proportion.", "The states at the Fermi level are averaged over about 0.1 eV.", "A label such as Cu1 counts that element's sites, in the structure's order.", "The formation energy is relative to hcp Sc (ferromagnetic in r²SCAN, unlike the real metal; the moments lower that metal by about 40 meV per Sc atom), fcc Cu and hcp Zn.", "Our list of phases has no other structure of this formula, so none was compared."], "structure": {"cell": {"a": 4.86, "b": 8.422, "c": 8.568}, "sites": [["Sc", "2a", 0, 0, 0], ["Cu", "4h", 0, 0.2763, 0.5], ["Cu", "8k", 0.25, 0.25, 0.25], ["Zn", "4g", 0, 0.3436, 0], ["Zn", "4i", 0, 0, 0.3483], ["Zn", "4j", 0.5, 0, 0.1986]], "relaxed_in": "r²SCAN", "before_relaxation": {"source": "a calculated one from the Alexandria database", "space_group": "Immm", "cell": {"a": 4.944, "b": 8.526, "c": 8.693}, "sites": [["Sc", "2a", 0, 0, 0], ["Cu", "4h", 0, 0.274, 0.5], ["Cu", "8k", 0.25, 0.25, 0.25], ["Zn", "4g", 0, 0.3422, 0], ["Zn", "4i", 0, 0, 0.346], ["Zn", "4j", 0.5, 0, 0.1939]]}}, "values": {"formation_energy_eV_per_atom": -0.173, "energy_above_hull_meV_per_atom": 12, "cohesive_energy_eV_per_atom": 2.96, "band_gap_eV": 0.0, "states_at_fermi_level_per_eV_per_atom": 0.43, "unenhanced_sommerfeld_coefficient_mJ_per_K2_per_mol_of_atoms": 1.0, "density_g_per_cm3": 7.75, "volume_Å3_per_atom": 13.49, "magnetic_order": "none", "dimensions_of_bonding": 3, "is_polar": false, "nearest_neighbours_Å": {"Cu–Cu": 2.43, "Cu–Zn": 2.47, "Sc–Zn": 2.89}, "neighbours": {"Sc": "8 Zn (2 at 2.89, 4 at 2.97 and 2 at 2.98 Å) and 12 Cu (4 at 3.07 and 8 at 3.24 Å)", "Cu1": "4 Cu at 2.47 Å, 6 Zn (2 at 2.54, 2 at 2.63 and 2 at 2.67 Å) and 2 Sc at 3.07 Å [distorted icosahedron]", "Cu2": "4 Cu (2 at 2.43 and 2 at 2.47 Å), 6 Zn (2 at 2.47, 2 at 2.57 and 2 at 2.59 Å) and 2 Sc at 3.24 Å [icosahedron]", "Zn1": "6 Cu (4 at 2.59 and 2 at 2.63 Å), 7 Zn (1 at 2.63, 2 at 2.90 and 4 at 3.05 Å) and 1 Sc at 2.89 Å", "Zn2": "6 Cu (4 at 2.57 and 2 at 2.67 Å), 7 Zn (1 at 2.60, 2 at 2.75 and 4 at 3.05 Å) and 1 Sc at 2.98 Å", "Zn3": "6 Cu (4 at 2.47 and 2 at 2.54 Å), 4 Zn (2 at 2.75 and 2 at 2.90 Å) and 2 Sc at 2.97 Å"}, "lowest_mixture_of_other_formulas": [{"formula": "Cu5Zn8", "space_group": "I-43m", "share_of_atoms": 0.491, "formation_energy_eV_per_atom": -0.126, "structure_is_from": "the Materials Project"}, {"formula": "Sc2Cu7Zn3", "space_group": "Cm", "share_of_atoms": 0.421, "formation_energy_eV_per_atom": -0.251, "structure_is_from": "our own calculations"}, {"formula": "ScCu4Zn8", "space_group": "I4/mmm", "share_of_atoms": 0.088, "formation_energy_eV_per_atom": -0.201, "structure_is_from": "Alexandria"}], "energy_above_that_mixture_meV_per_atom": 12}, "notes_on_the_results": {"notes": ["The relaxed crystal is itself among the listed phases, one from Alexandria.", "No lower state came from starting with parallel or opposed spins."]}, "run_times": {"relaxation_and_ground_state": ["The learned potential PET-MAD, first guess at the structure, which DFT may not use (13 atoms): 12 s on 4 vCPUs (AMD EPYC).", "r²SCAN single point, 6 runs (13 atoms): from 12 s (48 k-points, spin-polarised) to 29 s (180 k-points, spin-polarised, light settings) on 4 vCPUs (AMD EPYC), summing to 2.1 min.", "r²SCAN single point, 4 runs: from 12 s (13 atoms, 500 k-points) to 34 s (26 atoms, 128 k-points, spin-polarised, light settings) on 16 vCPUs (AMD EPYC), summing to 91 s.", "r²SCAN relaxation, 2 runs (13 atoms): 14 s (256 k-points, 5 steps) and 21 s (500 k-points, 6 steps) on 16 vCPUs (AMD EPYC).", "r²SCAN single point with band energies (13 atoms, 256 k-points, bands at 228 k-points): 18 s on 16 vCPUs (AMD EPYC).", "Together these used 48 vCPU-minutes."]}}